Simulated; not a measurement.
{"formula": "CsPd2Bi", "space_group": "Pmmn", "property": "Bader charges", "method": {"name": "r²SCAN+rVV10, with Bader's analysis of the density", "program": "our DFT code", "known_error": "In our tests on over 100 crystals, our DFT code's and VASP's mean charges of an element differed by 0.01 e in the median, and by about 0.3 e at most, in perchlorates, where our DFT code's match a calculation with all the electrons."}, "notes": ["A Bader charge is not an oxidation state: in a salt it's usually smaller, and in an alloy it also counts how the atoms share the space.", "Our own script averages the atoms' charges, and gives any maximum of the density on a bond between two like atoms of a non-metal or metalloid to those atoms.", "Electrons between the atoms, as in an electride, count as an atom's unless the density has a maximum there.", "The values leave out spin–orbit coupling."], "structure": {"origin_choice": 2, "cell": {"a": 4.736, "b": 7.347, "c": 6.895}, "sites": [["Cs", "2a", 0.25, 0.25, 0.1179], ["Pd", "4e", 0.25, 0.0616, 0.5848], ["Bi", "2b", 0.25, 0.75, 0.368]], "relaxed_in": "r²SCAN+rVV10", "starting_structure": "a calculated one from the Alexandria database"}, "values": {"mean_charges_e": {"Cs": 0.71, "Pd": -0.4, "Bi": 0.08}, "mean_basin_volumes_Å3": {"Cs": 39.8, "Pd": 24.2, "Bi": 31.8}}, "ground_state": {"method": "r²SCAN+rVV10", "program": "our DFT code", "energy_above_hull_meV_per_atom": 35, "magnetic_order": "none"}, "run_times": {"this_property": ["Our DFT code, r²SCAN+rVV10 single point with Bader charges (8 atoms, 400 k-points): 7 s on 16 vCPUs (AMD EPYC)."]}}